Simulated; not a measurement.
{"material": "amorphous Dy₀.₇Hf₀.₃O₁.₆₅ on 4H-SiC", "family": "amorphous insulators on GaN and silicon carbide", "design": {"channel": "4H-SiC", "host": "Dy", "guest": "Hf", "share": 0.3, "nitrogen": 0}, "what": "one cell of amorphous Dy₀.₇Hf₀.₃O₁.₆₅", "formula": "Dy26Hf11O61", "method": "Quenched from the melt with the learned potential PET-MAD, which also gave the vibrations, and relaxed with its cell in r²SCAN (our DFT code). The gap with vibrations is from one snapshot, so its difference from the gap at rest is noisy. A gap is at Γ. It passes over one filled level for every 20 anions, and up to as many empty ones that are spread over fewer than ten atoms. The optical permittivity is from r²SCAN in VASP.", "check_against_measurements": {"summary": "Barriers for holes were compared with 18 photoemission values from three groups, mostly of simple oxides on GaN. A change of insulator within one group's values was 0.63 eV off, against 1.03 eV for predicting no change, but among the metal oxides alone it was hardly better than predicting no change. Barriers for electrons failed the same check (1.6 eV off, no better than no change), and oxynitrides, the interface's own dipole and the other properties are unchecked.", "properties": {"barrier for holes": {"bar": "missed, with an error in a change of 0.63 eV, where 0.5 was allowed and predicting no change gives 1.03", "least_change_taken_as_resolved": "0.65 eV"}}, "failed": {"barrier for electrons": "an error in a change of 1.63 eV, against a bar of 0.50 and 1.60 for predicting no change"}}, "known_limit": "Against 12 measured cases on GaN and SiC, ten of this method's conduction edges were within about 0.8 eV, as often high as low. MgO's was about 3 eV too low, and that of an oxide of Al and Ti 1.5 eV too high. So a change in the barrier for electrons between insulators was no better than predicting none. Where our DFT code holds a lanthanide's 4f shell in the core, it uses pslibrary's PAW files with an added f projector. That projector was set by agreement with VASP, so a repeat in VASP isn't wholly independent.", "caveats": ["The learned potential treated Dy as Y. DFT has Dy with its 4f shell in the core, so the edges leave out any 4f levels.", "By our own rule, a cell is partly crystallised if its cations' strongest Bragg peak is over half a perfect crystal's. Glassy ones have 0.15 to 0.4 of it, and some lie between.", "The hybrid's gaps of these glasses can miss those of real films by about 2 eV either way. Silica's is 9.9 eV against a measured 8.9 (Afanas'ev and Stesmans, 2000), and MgO's barriers on GaN are 2.3 eV for holes and 0.1 for electrons, against a measured 1.2 and 2.8 (Supardan and colleagues, 2019)."], "quench_ps": 13.8, "partly_crystallised": false, "density_g_cm3": 8.385, "optical_permittivity_zz": 3.826, "gap_ev": {"r2scan": 3.809, "hse06": 4.756, "dielectric_dependent_pbe0": 5.596, "dielectric_dependent_pbe0_with_vibrations": 5.617}, "cations": {"Dy": {"anions_around": 6.808, "median_bond_angstrom": 2.319}, "Hf": {"anions_around": 6.273, "median_bond_angstrom": 2.108}}, "largest_force_left_ev_angstrom": 0.029, "structure_from_learned_potential": {"lattice_angstrom": [[11.305, 0.0, 0.0], [0.0, 11.305, 0.0], [0.0, 0.0, 11.305]], "sites_fractional": [["O", 0.1044, 0.059, 0.9568], ["Dy", 0.2656, 0.9479, 0.3418], ["Dy", 0.1823, 0.4073, 0.9264], ["O", 0.5643, 0.9314, 0.1765], ["Dy", 0.2895, 0.5139, 0.1827], ["Dy", 0.651, 0.8738, 0.8211], ["O", 0.0667, 0.8567, 0.7106], ["O", 0.9114, 0.5792, 0.4168], ["Hf", 0.1821, 0.9457, 0.8297], ["O", 0.8134, 0.9101, 0.1612], ["O", 0.8368, 0.3152, 0.3136], ["O", 0.6585, 0.5124, 0.4613], ["O", 0.5698, 0.9979, 0.9483], ["O", 0.3784, 0.4706, 0.9982], ["Hf", 0.7777, 0.5069, 0.3187], ["Dy", 0.9539, 0.1482, 0.9041], ["O", 0.2229, 0.6956, 0.2849], ["O", 0.1356, 0.5416, 0.0667], ["O", 0.3125, 0.0444, 0.7202], ["Dy", 0.2416, 0.1183, 0.0876], ["O", 0.4331, 0.5728, 0.332], ["Dy", 0.0387, 0.3729, 0.1641], ["O", 0.804, 0.6973, 0.9332], ["O", 0.5415, 0.9917, 0.7085], ["O", 0.7096, 0.5933, 0.7024], ["O", 0.3277, 0.9835, 0.9377], ["O", 0.7109, 0.1328, 0.6005], ["O", 0.0712, 0.9255, 0.3384], ["O", 0.5051, 0.5168, 0.7658], ["Dy", 0.0467, 0.7282, 0.3747], ["O", 0.9997, 0.321, 0.9642], ["Dy", 0.7642, 0.3172, 0.1185], ["O", 0.0958, 0.8202, 0.9333], ["Dy", 0.4883, 0.3359, 0.0761], ["O", 0.3714, 0.2549, 0.5687], ["O", 0.3428, 0.112, 0.2655], ["O", 0.8996, 0.0868, 0.4532], ["Hf", 0.388, 0.3888, 0.7032], ["Dy", 0.1704, 0.6864, 0.6734], ["O", 0.4057, 0.1908, 0.9913], ["Hf", 0.7979, 0.2359, 0.4751], ["Dy", 0.1592, 0.7515, 0.0993], ["Dy", 0.381, 0.6357, 0.8796], ["O", 0.6529, 0.3964, 0.9849], ["Dy", 0.6032, 0.8052, 0.3344], ["Hf", 0.2079, 0.182, 0.6412], ["O", 0.2619, 0.5234, 0.7669], ["Dy", 0.9247, 0.8213, 0.8474], ["O", 0.8606, 0.4939, 0.1581], ["O", 0.5967, 0.2502, 0.438], ["Dy", 0.5346, 0.095, 0.3023], ["Hf", 0.5667, 0.5972, 0.5979], ["O", 0.3964, 0.3483, 0.2669], ["O", 0.0867, 0.1746, 0.234], ["O", 0.6276, 0.1726, 0.1444], ["O", 0.4978, 0.2408, 0.7542], ["Dy", 0.7597, 0.9501, 0.5394], ["Dy", 0.3932, 0.8916, 0.6051], ["O", 0.2154, 0.8287, 0.5156], ["Hf", 0.5307, 0.1566, 0.5906], ["O", 0.1998, 0.0822, 0.486], ["O", 0.1416, 0.3047, 0.5364], ["Hf", 0.5162, 0.4149, 0.3791], ["O", 0.7985, 0.8409, 0.7021], ["Dy", 0.6674, 0.5607, 0.8834], ["O", 0.4168, 0.8253, 0.3874], ["Dy", 0.946, 0.0445, 0.2608], ["Dy", 0.839, 0.6745, 0.5859], ["O", 0.2545, 0.2891, 0.7802], ["Dy", 0.8328, 0.7113, 0.1236], ["Dy", 0.4302, 0.8688, 0.0549], ["Dy", 0.2285, 0.2518, 0.3607], ["O", 0.2177, 0.3174, 0.0942], ["O", 0.1432, 0.4251, 0.3138], ["O", 0.5513, 0.7304, 0.9068], ["O", 0.2971, 0.8022, 0.7801], ["Dy", 0.0368, 0.4575, 0.5181], ["O", 0.6297, 0.4161, 0.2393], ["O", 0.4497, 0.4629, 0.5474], ["Hf", 0.3261, 0.673, 0.4291], ["O", 0.8772, 0.3516, 0.5629], ["O", 0.3438, 0.6986, 0.0595], ["O", 0.8071, 0.9749, 0.9122], ["O", 0.4584, 0.0383, 0.4865], ["Dy", 0.0529, 0.9646, 0.5439], ["O", 0.4141, 0.6948, 0.5948], ["O", 0.9142, 0.8302, 0.491], ["O", 0.1777, 0.5985, 0.5], ["O", 0.6746, 0.9783, 0.377], ["Hf", 0.7118, 0.0211, 0.0713], ["O", 0.9968, 0.7294, 0.196], ["O", 0.853, 0.1417, 0.0827], ["Hf", 0.4444, 0.0923, 0.8529], ["O", 0.2622, 0.918, 0.1501], ["O", 0.9969, 0.6013, 0.664], ["O", 0.6454, 0.7556, 0.5244], ["O", 0.0723, 0.0888, 0.7197], ["O", 0.7121, 0.6635, 0.2614]]}, "structure_after_r2scan": {"lattice_angstrom": [[11.282, 0.335, 0.146], [0.335, 10.881, 0.113], [0.146, 0.113, 11.571]], "sites_fractional": [["O", 0.0745, 0.969, 0.9546], ["Dy", 0.2692, 0.9365, 0.3274], ["Dy", 0.2313, 0.3883, 0.9327], ["O", 0.4852, 0.9183, 0.2375], ["Dy", 0.2907, 0.5483, 0.1693], ["Dy", 0.6654, 0.8612, 0.8399], ["O", 0.0662, 0.8618, 0.7092], ["O", 0.9323, 0.5929, 0.416], ["Hf", 0.1976, 0.9392, 0.8129], ["O", 0.6971, 0.86, 0.1029], ["O", 0.8478, 0.2823, 0.3125], ["O", 0.6489, 0.5586, 0.448], ["O", 0.5711, 0.0159, 0.9553], ["O", 0.3939, 0.4842, 0.0008], ["Hf", 0.7975, 0.5111, 0.3426], ["Dy", 0.9751, 0.1296, 0.9133], ["O", 0.204, 0.7129, 0.2761], ["O", 0.1375, 0.5345, 0.0574], ["O", 0.3217, 0.0512, 0.7202], ["Dy", 0.2333, 0.1352, 0.0962], ["O", 0.4048, 0.5537, 0.3313], ["Dy", 0.0587, 0.392, 0.1648], ["O", 0.8006, 0.6942, 0.917], ["O", 0.5498, 0.9756, 0.7273], ["O", 0.7042, 0.599, 0.7048], ["O", 0.3299, 0.9765, 0.9306], ["O", 0.7068, 0.1591, 0.6146], ["O", 0.0674, 0.947, 0.3408], ["O", 0.4905, 0.5289, 0.7623], ["Dy", 0.0111, 0.7556, 0.3386], ["O", 0.0858, 0.2604, 0.9945], ["Dy", 0.7613, 0.3195, 0.136], ["O", 0.149, 0.754, 0.8888], ["Dy", 0.4775, 0.3199, 0.0804], ["O", 0.3492, 0.2639, 0.5386], ["O", 0.3332, 0.1132, 0.2702], ["O", 0.8977, 0.0893, 0.4738], ["Hf", 0.3522, 0.4258, 0.6693], ["Dy", 0.1657, 0.677, 0.6841], ["O", 0.3731, 0.2137, 0.9673], ["Hf", 0.7981, 0.2451, 0.4831], ["Dy", 0.1489, 0.7965, 0.0746], ["Dy", 0.3621, 0.6593, 0.8841], ["O", 0.6541, 0.3912, 0.9956], ["Dy", 0.5999, 0.7987, 0.3488], ["Hf", 0.209, 0.1758, 0.6272], ["O", 0.2576, 0.5305, 0.7916], ["Dy", 0.942, 0.8209, 0.8518], ["O", 0.8743, 0.4876, 0.1716], ["O", 0.6256, 0.257, 0.4256], ["Dy", 0.5315, 0.1008, 0.3099], ["Hf", 0.5636, 0.599, 0.6041], ["O", 0.4481, 0.3099, 0.2811], ["O", 0.0985, 0.1979, 0.2379], ["O", 0.6247, 0.1686, 0.1439], ["O", 0.4752, 0.2488, 0.7434], ["Dy", 0.728, 0.9581, 0.5496], ["Dy", 0.4147, 0.8977, 0.5977], ["O", 0.1453, 0.7553, 0.4985], ["Hf", 0.5323, 0.2085, 0.5827], ["O", 0.2301, 0.0148, 0.5196], ["O", 0.1077, 0.2595, 0.5061], ["Hf", 0.5323, 0.4246, 0.3746], ["O", 0.8112, 0.8437, 0.7083], ["Dy", 0.6422, 0.5528, 0.8788], ["O", 0.3925, 0.8073, 0.4205], ["Dy", 0.9489, 0.0974, 0.2794], ["Dy", 0.8463, 0.6736, 0.5941], ["O", 0.2354, 0.3089, 0.7441], ["Dy", 0.8204, 0.69, 0.1066], ["Dy", 0.4444, 0.8742, 0.0645], ["Dy", 0.252, 0.2764, 0.3516], ["O", 0.2676, 0.3374, 0.1408], ["O", 0.1418, 0.4532, 0.3227], ["O", 0.5414, 0.7314, 0.9191], ["O", 0.313, 0.8087, 0.7428], ["Dy", 0.0508, 0.4551, 0.5089], ["O", 0.6529, 0.4409, 0.2501], ["O", 0.5095, 0.4179, 0.5599], ["Hf", 0.2936, 0.6589, 0.4358], ["O", 0.8494, 0.4079, 0.5147], ["O", 0.3364, 0.716, 0.0654], ["O", 0.8201, 0.9858, 0.9098], ["O", 0.504, 0.0539, 0.5032], ["Dy", 0.0421, 0.9515, 0.5378], ["O", 0.3912, 0.6549, 0.5878], ["O", 0.8915, 0.8357, 0.4865], ["O", 0.235, 0.5101, 0.5509], ["O", 0.6869, 0.9681, 0.3637], ["Hf", 0.7175, 0.0267, 0.0551], ["O", 0.9704, 0.7814, 0.1503], ["O", 0.8642, 0.1324, 0.0951], ["Hf", 0.4438, 0.0924, 0.8389], ["O", 0.2503, 0.94, 0.1402], ["O", 0.0026, 0.5858, 0.659], ["O", 0.6067, 0.7858, 0.5501], ["O", 0.0863, 0.0988, 0.7457], ["O", 0.7509, 0.6806, 0.2817]]}, "run_times": ["r²SCAN and HSE06 on the channel's crystal in our DFT code (8 atoms): 8 s on 16 vCPUs (Intel Xeon).", "melt, quench and vibrations of the glass with PET-MAD, 6 runs (98 atoms): 1,525 to 2,389 s each on 4 vCPUs (AMD EPYC).", "r²SCAN relaxation of the glass in our DFT code, 6 runs (98 atoms): 122 to 829 s each on 16 vCPUs (AMD EPYC).", "levels of the glass in our DFT code, once with HSE06 and twice with dielectric-dependent PBE0, 6 runs (98 atoms): 315 to 816 s each on 16 vCPUs (AMD EPYC, Intel Xeon).", "melt and quench of the insulator on the channel with PET-MAD, 10 runs (270 atoms): 960 to 3,672 s each on 16 vCPUs (AMD EPYC).", "r²SCAN relaxation of the stack in our DFT code, 10 runs (366 atoms): 210 to 663 s each on 16 vCPUs (AMD EPYC, Intel Xeon)."]}